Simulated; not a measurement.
{"formula": "SrCaLa2Te4", "space_group": "P2/m", "property": "Bader charges", "method": {"name": "r²SCAN+rVV10, with Bader's analysis of the density", "program": "our DFT code", "known_error": "In our tests on over 100 crystals, our DFT code's and VASP's mean charges of an element differed by 0.01 e in the median, and by about 0.3 e at most, in perchlorates, where our DFT code's match a calculation with all the electrons."}, "notes": ["A Bader charge is not an oxidation state: in a salt it's usually smaller, and in an alloy it also counts how the atoms share the space.", "Our own script averages the atoms' charges, and gives any maximum of the density on a bond between two like atoms of a non-metal or metalloid to those atoms.", "Electrons between the atoms, as in an electride, count as an atom's unless the density has a maximum there.", "The values leave out spin–orbit coupling."], "structure": {"cell": {"a": 7.866, "b": 4.539, "c": 8.034, "beta": 109.02}, "sites": [["Sr", "1a", 0, 0, 0], ["Ca", "1e", 0.5, 0.5, 0], ["La", "1f", 0, 0.5, 0.5], ["La", "1g", 0.5, 0, 0.5], ["Te", "2m", 0.2575, 0, 0.756], ["Te", "2n", 0.255, 0.5, 0.2483]], "relaxed_in": "r²SCAN+rVV10", "starting_structure": "a calculated one from the Alexandria database"}, "values": {"mean_charges_e": {"Sr": 1.41, "Ca": 1.44, "La": 1.55, "Te": -1.49}, "mean_basin_volumes_Å3": {"Sr": 19.8, "Ca": 15.2, "La": 25.1, "Te": 46.5}}, "ground_state": {"method": "r²SCAN+rVV10", "program": "our DFT code", "energy_above_hull_meV_per_atom": 46, "magnetic_order": "none"}, "run_times": {"this_property": ["Our DFT code, r²SCAN+rVV10 single point with Bader charges (8 atoms, 336 k-points): 21 s on 16 vCPUs (AMD EPYC)."]}}